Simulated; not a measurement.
{"material": "amorphous SiO₂/largely crystalline HfO₂ with an oxide layer of 75% Nb and 25% Lu", "family": "dipole layers between amorphous silica and largely crystalline hafnia", "design": {"dopant": "Lu", "codopant": "Nb", "share": 75}, "added_cations_1e14_per_cm2": {"Lu": 1.81, "Nb": 5.44}, "method": "Learned potentials made this structure. NEP89 quenched the two films, and PET-MAD relaxed them, and then, with every mass set to 25 u, melted the middle of the stack at 5000 K, held it at 3200 K for 4.5 ps, cooled it to 1400 K in 9 ps and then to 100 K, and relaxed it. r²SCAN at 500 eV (PAW, Γ point, dipole correction) then relaxed it for up to 12 steps, towards 0.12 eV/Å. Atoms tagged 0 stayed where the potentials put them, and those tagged 2 moved as one body. The undoped stacks' and crystalline oxides' values were calculated beforehand in the DFT code, with the same PAW files. A threshold shift is the vacuum step of a blank, which is the same stack with a layer of HfO₂, less this stack's.", "check_against_measurements": "This method missed its check: for six elements, differences between mean shifts were 0.32 V off, where 0.25 was allowed and predicting no change gives 0.44. That supports a large change's direction, and not its size. The other quantities are unchecked. No measured shift was compared for Lu. No measured shift was compared for Nb.", "limits": "There is no silicon channel, gate metal or fixed charge, and the layer was put at the interface by hand. The potentials have no explicit long-range electrostatics. PET-MAD's energies favour large dipoles more than r²SCAN's do, so it probably exaggerates differences between layers. The slab's free faces can set its gap. The melt's height is fixed by an assumed volume for each oxide, which the added thickness mostly repeats.", "note": "This is one small glass. Its step scatters from glass to glass by 0.6 to 1.2 V, depending on the layer, so only the mean of many is a prediction. A state's shares are as the DFT code divides it among the atoms, and another division would give other shares.", "zero_of_the_shifts": "The blank only adds HfO₂ to HfO₂, which should shift nothing, yet its vacuum step lies 0.26 ± 0.05 V from that of the stack with no layer, for an unknown cause. So the zero of these shifts is unsure by about that much, and those from the blank were mostly more negative than the measured ones. This layer's mean shift is negative from the blank and positive from the stack with no layer, so the calculation doesn't show which way it moves a threshold.", "threshold_shift_of_all_cells_V": {"mean": -0.07, "standard_error": 0.066, "cells": 128, "mean_from_the_stack_with_no_layer": 0.194}, "r2SCAN": {"vacuum_step_hafnia_less_silica_eV": -0.809, "slab_gap_eV": 3.093, "highest_filled_state_shares": {"Si": 0.0, "O": 0.95, "Hf": 0.05, "Nb": 0.0, "Lu": 0.0}, "lowest_empty_state_shares": {"Si": 0.01, "O": 0.32, "Hf": 0.02, "Nb": 0.64, "Lu": 0.0}, "threshold_shift_V": -1.213, "largest_force_left_eV_per_angstrom": 0.136, "dopants": {"Lu": {"effective_coordination_number": 4.72, "oxygen_bond_angstrom": 2.154, "share_of_its_oxygens_on_Si": 0.6, "share_of_its_oxygens_on_Hf": 0.1}, "Nb": {"effective_coordination_number": 4.39, "oxygen_bond_angstrom": 1.906, "share_of_its_oxygens_on_Si": 0.44, "share_of_its_oxygens_on_Hf": 0.37}}, "Si_O_Si_bridges": 41, "oxygens_on_one_Si": 14, "O_O_bonds": 0}, "structure_from_the_learned_potentials": {"cell_angstrom": [10.5, 10.5, 30.0], "elements": "Si O Si O Si O Si Si O O O Si O Si O O O Si O O O O Si O Si O O O O Si O O O O O O Si Si Si Si Si O O O O O Si O O O O O O O O O Si O O O Si Si O O O Si O Si O O Si Si O O Hf Hf O O Hf O Hf O O O O Hf Hf O Hf O Hf O O Hf O O O O O Hf O Hf O O O O Hf O O O O Hf O O Hf O O Hf Hf O O Hf O Hf Hf O Hf O O O Hf O O O Hf O O O O O O Hf Hf O Nb O O O O O O O O O O Lu O O O O Nb O Lu O Nb O Nb Nb Nb O", "tags": "01010000111111011111110110011001001011101000011110000010000101001101001012122112212112211222111221112121111122121111221112221212122122122212122211111111111111111111111111", "positions_angstrom": [[3.743, 9.258, 7.445], [4.312, 3.256, 11.329], [0.996, 9.025, 6.604], [2.518, 0.015, 12.652], [5.669, 6.847, 7.611], [3.729, 0.395, 7.659], [1.188, 6.043, 6.284], [9.689, 3.949, 6.053], [1.74, 8.018, 13.305], [4.454, 1.268, 13.919], [8.674, 1.352, 13.357], [8.6, 0.295, 9.107], [1.618, 7.047, 10.045], [1.754, 5.449, 10.457], [6.398, 7.084, 9.036], [8.388, 0.774, 16.519], [8.236, 6.234, 16.114], [4.248, 5.076, 14.846], [0.302, 4.763, 10.14], [8.411, 9.141, 8.739], [2.127, 2.516, 18.593], [2.564, 1.682, 10.384], [3.985, 4.706, 6.406], [9.264, 9.425, 12.851], [1.778, 0.568, 11.301], [5.349, 4.508, 5.48], [6.988, 3.467, 7.314], [8.708, 0.424, 10.707], [0.353, 1.06, 11.928], [10.188, 5.199, 8.719], [9.614, 4.097, 7.68], [4.104, 7.291, 12.258], [8.946, 6.193, 9.003], [3.477, 3.138, 6.644], [2.051, 5.586, 12.033], [4.702, 2.614, 8.726], [5.507, 3.871, 12.185], [7.875, 8.986, 13.574], [3.572, 2.963, 9.964], [4.295, 1.884, 7.341], [9.363, 0.444, 12.18], [2.595, 9.152, 6.296], [4.532, 5.652, 7.656], [8.241, 4.316, 5.348], [0.747, 9.041, 8.214], [2.763, 4.376, 9.693], [2.763, 6.759, 12.941], [7.914, 7.801, 10.932], [1.474, 9.697, 10.508], [8.18, 1.117, 6.309], [0.695, 7.567, 5.937], [9.844, 1.242, 8.319], [0.072, 10.287, 6.116], [0.232, 5.026, 5.467], [0.788, 10.246, 14.75], [2.716, 5.594, 5.881], [6.854, 4.629, 6.162], [5.634, 1.477, 6.529], [7.288, 1.22, 8.72], [6.45, 2.516, 12.27], [9.772, 1.103, 6.667], [1.94, 9.534, 13.804], [5.046, 8.304, 7.109], [3.22, 8.6, 8.838], [7.067, 10.021, 18.801], [8.047, 7.582, 9.378], [6.85, 6.189, 6.672], [1.725, 8.536, 9.43], [0.929, 5.877, 7.895], [10.278, 2.436, 5.869], [4.101, 0.37, 15.231], [7.044, 1.832, 7.224], [6.885, 6.558, 19.034], [3.171, 3.031, 22.64], [5.723, 1.26, 19.389], [1.922, 6.523, 24.226], [6.026, 4.777, 24.65], [4.907, 4.213, 13.651], [0.414, 8.26, 19.219], [0.776, 4.774, 24.652], [1.923, 3.025, 24.226], [4.697, 3.038, 19.169], [8.421, 3.024, 22.64], [9.588, 4.834, 20.948], [1.843, 1.239, 20.743], [9.834, 8.273, 23.122], [7.173, 3.026, 24.226], [7.084, 8.355, 20.746], [3.084, 2.986, 20.456], [0.778, 8.274, 24.646], [4.585, 8.277, 23.122], [5.7, 10.027, 22.836], [4.311, 4.833, 20.951], [5.633, 4.924, 19.207], [7.894, 9.062, 15.236], [0.778, 1.276, 24.649], [8.42, 6.528, 22.639], [9.622, 6.596, 18.994], [0.684, 8.562, 17.064], [3.06, 10.022, 20.505], [3.219, 4.779, 24.598], [8.249, 6.517, 20.516], [0.448, 6.522, 22.836], [3.721, 4.09, 16.032], [1.64, 6.625, 18.956], [9.637, 1.273, 20.977], [8.323, 10.028, 20.547], [9.602, 8.244, 20.956], [0.451, 3.026, 22.836], [3.169, 10.025, 22.638], [7.108, 1.214, 20.84], [9.835, 4.773, 23.123], [7.429, 2.546, 18.792], [6.287, 8.284, 17.138], [0.468, 1.271, 19.276], [3.204, 1.053, 16.397], [8.47, 1.279, 24.598], [1.922, 10.024, 24.223], [5.697, 8.229, 19.287], [4.342, 1.259, 20.988], [6.744, 10.009, 12.972], [9.836, 1.276, 23.122], [6.027, 1.275, 24.651], [7.171, 6.526, 24.225], [8.417, 3.01, 20.524], [3.22, 8.276, 24.596], [2.977, 6.532, 20.486], [3.219, 1.277, 24.591], [4.557, 10.018, 19.096], [8.467, 4.777, 24.594], [4.585, 4.777, 23.123], [7.096, 4.622, 20.569], [8.47, 8.276, 24.598], [8.419, 10.027, 22.641], [0.382, 4.97, 19.099], [5.699, 3.026, 22.837], [3.17, 6.526, 22.639], [6.028, 8.278, 24.649], [9.79, 10.048, 19.118], [0.446, 10.024, 22.836], [4.341, 8.243, 20.956], [4.587, 1.276, 23.12], [7.173, 10.026, 24.227], [5.699, 6.528, 22.835], [7.284, 2.922, 16.883], [3.008, 5.98, 14.353], [1.104, 4.51, 17.252], [5.579, 10.228, 15.412], [5.931, 1.282, 17.292], [6.305, 5.057, 11.542], [1.881, 10.064, 18.694], [8.935, 3.337, 16.271], [6.745, 2.362, 15.051], [3.102, 9.526, 15.028], [7.216, 7.48, 13.539], [9.882, 1.715, 15.188], [1.823, 8.382, 20.694], [6.301, 4.414, 17.316], [1.252, 2.742, 15.172], [0.48, 1.044, 17.07], [6.926, 7.185, 15.616], [4.383, 6.575, 18.997], [6.101, 7.048, 11.655], [9.996, 3.06, 19.148], [1.568, 10.086, 16.698], [1.844, 4.638, 20.461], [2.184, 3.154, 16.666], [6.95, 10.201, 16.833], [6.372, 1.293, 13.62], [5.397, 6.105, 15.343]]}, "structure_after_r2SCAN": {"cell_angstrom": [10.5, 10.5, 30.0], "elements": "Si O Si O Si O Si Si O O O Si O Si O O O Si O O O O Si O Si O O O O Si O O O O O O Si Si Si Si Si O O O O O Si O O O O O O O O O Si O O O Si Si O O O Si O Si O O Si Si O O Hf Hf O O Hf O Hf O O O O Hf Hf O Hf O Hf O O Hf O O O O O Hf O Hf O O O O Hf O O O O Hf O O Hf O O Hf Hf O O Hf O Hf Hf O Hf O O O Hf O O O Hf O O O O O O Hf Hf O Nb O O O O O O O O O O Lu O O O O Nb O Lu O Nb O Nb Nb Nb O", "tags": "01010000111111011111110110011001001011101000011110000010000101001101001012122112212112211222111221112121111122121111221112221212122122122212122211111111111111111111111111", "positions_angstrom": [[3.743, 9.258, 7.445], [4.595, 3.202, 11.327], [0.996, 9.025, 6.604], [3.008, -0.176, 12.552], [5.669, 6.847, 7.611], [3.729, 0.395, 7.659], [1.188, 6.043, 6.284], [9.689, 3.949, 6.053], [2.258, 7.856, 13.408], [5.219, 1.014, 13.944], [9.172, 1.215, 13.332], [8.634, 0.308, 9.102], [1.659, 7.009, 10.057], [1.796, 5.413, 10.503], [6.398, 7.084, 9.036], [9.38, 0.379, 16.272], [8.927, 5.807, 15.577], [4.889, 4.93, 14.737], [0.339, 4.76, 10.129], [8.402, 9.171, 8.684], [3.169, 2.501, 18.639], [2.81, 1.603, 10.425], [3.985, 4.706, 6.406], [9.743, 9.271, 12.662], [2.119, 0.445, 11.331], [5.349, 4.508, 5.48], [6.988, 3.467, 7.314], [9.001, 0.427, 10.676], [0.756, 0.99, 12.041], [10.188, 5.199, 8.719], [9.614, 4.097, 7.68], [4.359, 7.001, 12.081], [8.946, 6.193, 9.003], [3.477, 3.138, 6.644], [2.116, 5.527, 12.076], [4.702, 2.614, 8.726], [5.957, 3.741, 11.971], [8.374, 8.801, 13.431], [3.711, 2.944, 10.032], [4.295, 1.884, 7.341], [9.771, 0.316, 12.093], [2.595, 9.152, 6.296], [4.532, 5.652, 7.656], [8.241, 4.316, 5.348], [0.747, 9.041, 8.214], [2.831, 4.316, 9.806], [3.099, 6.523, 12.932], [8.006, 7.877, 10.87], [1.561, 9.659, 10.527], [8.18, 1.117, 6.309], [0.695, 7.567, 5.937], [9.844, 1.242, 8.319], [0.072, 10.287, 6.116], [0.232, 5.026, 5.467], [1.515, 10.079, 14.801], [2.716, 5.594, 5.881], [6.854, 4.629, 6.162], [5.634, 1.477, 6.529], [7.288, 1.22, 8.72], [6.909, 2.401, 12.059], [9.772, 1.103, 6.667], [2.589, 9.372, 13.804], [5.046, 8.304, 7.109], [3.22, 8.6, 8.838], [8.339, 9.76, 18.71], [8.06, 7.609, 9.321], [6.85, 6.189, 6.672], [1.736, 8.499, 9.432], [0.929, 5.877, 7.895], [10.278, 2.436, 5.869], [4.955, 0.093, 15.234], [7.044, 1.832, 7.224], [8.202, 6.216, 19.038], [4.535, 2.731, 22.621], [6.972, 0.983, 19.369], [3.286, 6.223, 24.207], [7.389, 4.478, 24.631], [5.608, 4.189, 13.488], [1.694, 7.894, 19.172], [2.14, 4.474, 24.634], [3.287, 2.725, 24.207], [5.863, 2.728, 19.14], [9.784, 2.725, 22.622], [10.93, 4.519, 20.938], [3.171, 0.953, 20.694], [11.198, 7.973, 23.103], [8.536, 2.726, 24.208], [8.422, 8.066, 20.698], [4.346, 2.714, 20.465], [2.142, 7.974, 24.628], [5.949, 7.977, 23.103], [7.064, 9.727, 22.818], [5.656, 4.52, 20.944], [6.974, 4.558, 19.258], [8.616, 8.744, 15.067], [2.142, 0.976, 24.63], [9.783, 6.228, 22.621], [10.943, 6.235, 18.991], [1.8, 8.292, 17.068], [4.364, 9.732, 20.477], [4.583, 4.479, 24.58], [9.578, 6.211, 20.512], [1.812, 6.222, 22.818], [4.534, 3.848, 15.896], [2.948, 6.26, 18.934], [10.952, 0.991, 20.975], [9.633, 9.723, 20.513], [10.942, 7.937, 20.929], [1.814, 2.726, 22.817], [4.533, 9.725, 22.62], [8.449, 0.945, 20.734], [11.199, 4.474, 23.104], [8.426, 2.597, 18.792], [7.417, 7.945, 17.144], [1.702, 1.024, 19.299], [4.12, 0.822, 16.412], [9.834, 0.979, 24.579], [3.285, 9.724, 24.205], [6.998, 7.886, 19.273], [5.672, 0.958, 20.977], [7.283, 9.93, 12.994], [11.199, 0.976, 23.104], [7.391, 0.976, 24.633], [8.535, 6.226, 24.206], [9.641, 2.737, 20.516], [4.584, 7.976, 24.578], [4.303, 6.229, 20.468], [4.583, 0.977, 24.573], [5.839, 9.711, 19.069], [9.83, 4.477, 24.576], [5.949, 4.477, 23.104], [8.412, 4.382, 20.698], [9.834, 7.976, 24.58], [9.783, 9.727, 22.622], [1.708, 4.585, 19.149], [7.063, 2.726, 22.819], [4.534, 6.226, 22.621], [7.392, 7.978, 24.63], [11.094, 9.745, 19.122], [1.81, 9.725, 22.818], [5.672, 7.949, 20.942], [5.951, 0.976, 23.102], [8.537, 9.726, 24.208], [7.062, 6.228, 22.816], [8.166, 2.767, 16.805], [3.539, 5.673, 14.248], [1.992, 4.257, 17.14], [6.336, 9.874, 15.591], [7.068, 1.063, 17.284], [6.691, 4.887, 11.183], [3.123, 9.881, 18.592], [9.82, 3.042, 16.146], [7.421, 2.291, 15.006], [3.853, 9.355, 14.922], [7.656, 7.322, 13.407], [10.776, 1.47, 15.027], [3.159, 8.096, 20.59], [7.261, 4.298, 17.187], [2.148, 2.482, 15.043], [1.514, 0.937, 17.104], [7.638, 6.897, 15.477], [5.708, 6.232, 19.012], [6.387, 6.829, 11.671], [11.11, 2.752, 19.117], [2.535, 9.907, 16.726], [3.163, 4.384, 20.571], [3.035, 2.889, 16.571], [7.95, 9.889, 16.76], [7.085, 1.295, 13.518], [5.941, 6.042, 15.255]]}, "run_times": ["melt and quench of 2 cells with the learned potential PET-MAD, 64 runs (170 atoms): 2,197 to 5,024 s each on 4 vCPUs (AMD EPYC, Intel Xeon).", "r²SCAN relaxation, 128 runs (170 atoms): 110 to 1,292 s each on 16 vCPUs (AMD EPYC, Intel Xeon).", "HSE06 single point, 4 runs (170 atoms): 473 to 808 s each on 16 vCPUs (AMD EPYC, Intel Xeon)."]}